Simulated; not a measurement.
{"formula": "Fr2UCl6", "space_group": "P-3m1", "property": "effective masses", "method": {"name": "r²SCAN+U without spin–orbit coupling or phonons, as the bare bands' conductivity masses, averaged over each edge's carriers at 300 K", "program": "The DFT code and BoltzTraP2 26.3.1"}, "notes": ["A carrier's mass is the harmonic mean over directions.", "The distance to the next band is the least at one k-point, among the states within 0.1 eV of the edge.", "A density-of-states mass is that of one band with both spins which would hold as many carriers.", "The moments are held in their order, which a real crystal may have lost at 300 K. Another order, even of nearly the same energy, can halve or double a heavy mass.", "Values are capped at 50 mₑ. A heavier mass is only rough, and the interpolation's noise can make it far too light.", "These masses can depend strongly on the U, and with the same U two codes differed by a quarter in one of our tests. Real carriers in such a crystal may hop as small polarons, which are left out.", "In reality an actinide's 5f bands are much changed by spin–orbit coupling and by correlation, which are left out, so the figures for any edge that is made of them are only a rough guide.", "The remaining notes are on the crystal's structure and ground state.", "Nearly all the compounds of Fr from which the hull is built are copies of like elements' compounds, so a missing competing phase is likelier than usual.", "The ground state's moments on uranium are the spins alone, without the orbital moments that spin–orbit coupling brings. The real moments on uranium, and their order, may be quite different, or they may vanish.", "In our tests on UO₂, CeO₂ and CeF₃, the gap in r²SCAN+U was about 1 to 3 eV too narrow (against the measured gaps in Chen and Kaltsoyannis, J. Phys. Chem. C 126, 11426, 2022; Lukens et al., Chemical Science, 2023; and Itoh et al., Journal of Luminescence, 2009).", "With spin–orbit coupling a gap in r²SCAN+U is usually too narrow, so it needn't be nearer the real one than the gap without.", "r²SCAN+U can choose the wrong magnetic order, or give one to a crystal that really has none."], "caution": "Some of these results are doubtful; see the notes after them.", "values": {"electron_mass_mₑ": 16, "electron_masses_by_direction_mₑ": {"in the ab plane": 11, "along c": "over 50"}, "electron_density_of_states_mass_mₑ": 12, "effective_density_of_conduction_states_at_300_K_per_cm3": 9.8e+20, "conduction_bottom_at": "M", "distance_to_the_next_conduction_band_of_its_spin_eV": 0.0, "distance_to_the_conduction_bottom_of_the_other_spin_eV": 0.92, "hole_mass_mₑ": 19, "hole_masses_by_direction_mₑ": {"in the ab plane": 18, "along c": 24}, "hole_density_of_states_mass_mₑ": 6.1, "effective_density_of_valence_states_at_300_K_per_cm3": 3.8e+20, "valence_top_at": "A", "distance_to_the_next_valence_band_of_its_spin_eV": 0.06, "distance_to_the_valence_top_of_the_other_spin_eV": 1.56}, "structure": {"cell": {"a": 7.623, "c": 6.2}, "sites": [["Fr", "2d", "1/3", "2/3", 0.269], ["U", "1a", 0, 0, 0], ["Cl", "6i", 0.1654, 0.8346, 0.7618]], "relaxed_in": "r²SCAN+U (U = 1 eV on uranium)", "starting_structure": "a guess, made by putting other elements into another crystal's structure, with its cell estimated from like compounds, by learned potentials and a fit to DFT's volumes"}, "ground_state": {"method": "r²SCAN+U", "program": "dft", "energy_above_hull_meV_per_atom": 0, "magnetic_order": "ferromagnetic", "kind_of_order_is_decided_in_this_method": false}, "notes_on_the_results": {"notes": ["Electrons, whose edge lies at M: 10.8 mₑ in the ab plane and 120 along c, with a harmonic mean of 15.5. Their density-of-states mass, that of one band with both spins which would hold as many carriers as all their valleys do, is 11.5 mₑ. At the edge's own wavevector, the next band of its spin lies 0.10 eV higher. Among the states within 0.1 eV of the edge, that vertical distance falls to zero. The other spin's edge lies about 0.92 eV higher.", "The gap of these bands, 1.82 eV, is well under HSE06's, 3.20, so their edges may be other states than the real ones, or have other shapes.", "The remaining notes are on the crystal's structure and ground state.", "The magnetic order is undecided, since the lowest states are too close to rank with confidence.", "The gap depends on the order: in r²SCAN+U and on the same k-points, another state, with opposed spins and no net moment, has a gap that is 0.05 eV wider."], "on_the_method": {"known_error": "We have no test on magnets or on bands as narrow as its electrons' and holes', whose masses depend strongly on the functional and the U, and whose real carriers often hop as small polarons."}}, "run_times": {"this_property": ["r²SCAN+U single point with band energies, 4 runs (9 atoms, 144 k-points, spin-polarised): from 19 s (bands at 27 k-points) to 61 s (bands at 320 k-points) on 16 vCPUs (Intel Xeon), summing to 2.4 min.", "r²SCAN+U single point with band energies (9 atoms, 144 k-points, bands at 8 k-points, spin-polarised): 56 s on 4 vCPUs (Intel Xeon).", "BoltzTraP2, band interpolation and Boltzmann transport (9 atoms, 4 bands, 100 irreducible k-points): 4 s on 4 vCPUs (Intel Xeon).", "Together these used 43 vCPU-minutes."]}}